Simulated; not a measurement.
{"material": "amorphous B₀.₅Si₀.₅O₀.₃₉N₀.₉₁ on GaN", "family": "amorphous insulators on GaN and silicon carbide", "design": {"channel": "GaN", "host": "Si", "guest": "B", "share": 0.5, "nitrogen": 0.7}, "what": "one periodic stack of amorphous B₀.₅Si₀.₅O₀.₃₉N₀.₉₁ and GaN(0001), with two interfaces", "formula": "Ga120B31H18N181O26Si31", "method": "Quenched from the melt with the learned potential PET-MAD, and partly relaxed in r²SCAN with the channel's inner planes held. The barriers use this stack's line-up, HSE06 edges for the channel, and dielectric-dependent PBE0 edges for the vibrating glass. The channel is two mirrored halves, whose backs are capped with hydrogen and face each other across a gap.", "check_against_measurements": {"summary": "Barriers for holes were compared with 18 photoemission values from three groups, mostly of simple oxides on GaN. A change of insulator within one group's values was 0.63 eV off, against 1.03 eV for predicting no change, but among the metal oxides alone it was hardly better than predicting no change. Barriers for electrons failed the same check (1.6 eV off, no better than no change), and oxynitrides, the interface's own dipole and the other properties are unchecked.", "properties": {"barrier for holes": {"bar": "missed, with an error in a change of 0.63 eV, where 0.5 was allowed and predicting no change gives 1.03", "least_change_taken_as_resolved": "0.65 eV"}}, "failed": {"barrier for electrons": "an error in a change of 1.63 eV, against a bar of 0.50 and 1.60 for predicting no change"}}, "known_limit": "Against 12 measured cases on GaN and SiC, ten of this method's conduction edges were within about 0.8 eV, as often high as low. MgO's was about 3 eV too low, and that of an oxide of Al and Ti 1.5 eV too high. So a change in the barrier for electrons between insulators was no better than predicting none.", "caveats": ["By our own rule, a cell is partly crystallised if its cations' strongest Bragg peak is over half a perfect crystal's. Glassy ones have 0.15 to 0.4 of it, and some lie between.", "The hybrid's gaps of these glasses can miss those of real films by about 2 eV either way. Silica's is 9.9 eV against a measured 8.9 (Afanas'ev and Stesmans, 2000), and MgO's barriers on GaN are 2.3 eV for holes and 0.1 for electrons, against a measured 1.2 and 2.8 (Supardan and colleagues, 2019)."], "against_photoemission": "This very pair wasn't compared. In the check's Si₃N₄ on GaN, the barrier for holes is 0.53 eV above one group's measured value. Nitrogen moves the valence edge, and this design may miss by another amount.", "quench_ps": 13.8, "partly_crystallised": false, "strongest_bragg_peak_of_the_cations": 0.152, "barriers_ev": {"electrons": 4.02, "holes": -0.962}, "r2scan_gap_at_one_k_point_ev": 0.052, "largest_force_left_ev_angstrom": 0.23, "structure_from_learned_potential": {"lattice_angstrom": [[9.567, 5.524, 0.0], [-9.567, 5.524, 0.0], [0.0, 0.0, 48.642]], "sites_fractional": [["Ga", 0.9985, 0.4986, 0.5774], ["Ga", 0.1633, 0.8307, 0.5758], ["Ga", 0.0032, 0.0069, 0.5757], ["Ga", 0.1604, 0.3247, 0.5707], ["Ga", 0.3322, 0.6662, 0.5732], ["Ga", 0.3299, 0.158, 0.5793], ["Ga", 0.5024, 0.502, 0.5783], ["Ga", 0.6747, 0.8326, 0.5742], ["Ga", 0.4946, 0.9968, 0.5775], ["Ga", 0.6718, 0.3239, 0.5806], ["Ga", 0.8285, 0.6524, 0.5782], ["Ga", 0.8217, 0.1573, 0.5757], ["N", 0.1648, 0.6659, 0.5627], ["N", 0.3281, 0.9947, 0.5626], ["N", 0.1737, 0.1668, 0.562], ["N", 0.3319, 0.4942, 0.5637], ["N", 0.5046, 0.8332, 0.5644], ["N", 0.5018, 0.3306, 0.5687], ["N", 0.6669, 0.6615, 0.5633], ["N", 0.835, 0.9991, 0.5615], ["N", 0.6577, 0.1605, 0.5628], ["N", 0.8301, 0.4902, 0.5637], ["N", 0.9947, 0.8294, 0.5661], ["N", 0.9947, 0.3289, 0.5646], ["Ga", 0.1656, 0.6668, 0.5226], ["Ga", 0.333, 0.9997, 0.5231], ["Ga", 0.1682, 0.1654, 0.5221], ["Ga", 0.3348, 0.4998, 0.5225], ["Ga", 0.5018, 0.8353, 0.5232], ["Ga", 0.5008, 0.3323, 0.5251], ["Ga", 0.6671, 0.6657, 0.5231], ["Ga", 0.8338, 0.0004, 0.5223], ["Ga", 0.6649, 0.1664, 0.5233], ["Ga", 0.832, 0.4981, 0.5238], ["Ga", 0.9988, 0.8324, 0.524], ["Ga", 0.9978, 0.333, 0.5229], ["N", 0.0, 0.5, 0.5103], ["N", 0.1667, 0.8333, 0.5103], ["N", 0.0, 0.0, 0.5103], ["N", 0.1667, 0.3333, 0.5103], ["N", 0.3333, 0.6667, 0.5103], ["N", 0.3333, 0.1667, 0.5103], ["N", 0.5, 0.5, 0.5103], ["N", 0.6667, 0.8333, 0.5103], ["N", 0.5, 0.0, 0.5103], ["N", 0.6667, 0.3333, 0.5103], ["N", 0.8333, 0.6667, 0.5103], ["N", 0.8333, 0.1667, 0.5103], ["Ga", 0.0, 0.5, 0.47], ["Ga", 0.1667, 0.8333, 0.47], ["Ga", 0.0, 0.0, 0.47], ["Ga", 0.1667, 0.3333, 0.47], ["Ga", 0.3333, 0.6667, 0.47], ["Ga", 0.3333, 0.1667, 0.47], ["Ga", 0.5, 0.5, 0.47], ["Ga", 0.6667, 0.8333, 0.47], ["Ga", 0.5, 0.0, 0.47], ["Ga", 0.6667, 0.3333, 0.47], ["Ga", 0.8333, 0.6667, 0.47], ["Ga", 0.8333, 0.1667, 0.47], ["N", 0.1667, 0.6667, 0.4569], ["N", 0.3333, 1.0, 0.4569], ["N", 0.1667, 0.1667, 0.4569], ["N", 0.3333, 0.5, 0.4569], ["N", 0.5, 0.8333, 0.4569], ["N", 0.5, 0.3333, 0.4569], ["N", 0.6667, 0.6667, 0.4569], ["N", 0.8333, 1.0, 0.4569], ["N", 0.6667, 0.1667, 0.4569], ["N", 0.8333, 0.5, 0.4569], ["N", 0.0, 0.8333, 0.4569], ["N", 1.0, 0.3333, 0.4569], ["Ga", 0.1667, 0.6667, 0.4166], ["Ga", 0.3333, 1.0, 0.4166], ["Ga", 0.1667, 0.1667, 0.4166], ["Ga", 0.3333, 0.5, 0.4166], ["Ga", 0.5, 0.8333, 0.4166], ["Ga", 0.5, 0.3333, 0.4166], ["Ga", 0.6667, 0.6667, 0.4166], ["Ga", 0.8333, 1.0, 0.4166], ["Ga", 0.6667, 0.1667, 0.4166], ["Ga", 0.8333, 0.5, 0.4166], ["Ga", 0.0, 0.8333, 0.4166], ["Ga", 1.0, 0.3333, 0.4166], ["N", 0.0, 0.5, 0.4035], ["N", 0.1667, 0.8333, 0.4035], ["N", 0.0, 0.0, 0.4035], ["N", 0.1667, 0.3333, 0.4035], ["N", 0.3333, 0.6667, 0.4035], ["N", 0.3333, 0.1667, 0.4035], ["N", 0.5, 0.5, 0.4035], ["N", 0.6667, 0.8333, 0.4035], ["N", 0.5, 0.0, 0.4035], ["N", 0.6667, 0.3333, 0.4035], ["N", 0.8333, 0.6667, 0.4035], ["N", 0.8333, 0.1667, 0.4035], ["Ga", 0.0, 0.5, 0.3632], ["Ga", 0.1667, 0.8333, 0.3632], ["Ga", 0.0, 0.0, 0.3632], ["Ga", 0.1667, 0.3333, 0.3632], ["Ga", 0.3333, 0.6667, 0.3632], ["Ga", 0.3333, 0.1667, 0.3632], ["Ga", 0.5, 0.5, 0.3632], ["Ga", 0.6667, 0.8333, 0.3632], ["Ga", 0.5, 0.0, 0.3632], ["Ga", 0.6667, 0.3333, 0.3632], ["Ga", 0.8333, 0.6667, 0.3632], ["Ga", 0.8333, 0.1667, 0.3632], ["N", 0.1667, 0.6667, 0.3501], ["N", 0.3333, 1.0, 0.3501], ["N", 0.1667, 0.1667, 0.3501], ["N", 0.3333, 0.5, 0.3501], ["N", 0.5, 0.8333, 0.3501], ["N", 0.5, 0.3333, 0.3501], ["N", 0.6667, 0.6667, 0.3501], ["N", 0.8333, 1.0, 0.3501], ["N", 0.6667, 0.1667, 0.3501], ["N", 0.8333, 0.5, 0.3501], ["N", 0.0, 0.8333, 0.3501], ["N", 1.0, 0.3333, 0.3501], ["H", 0.3333, 1.0, 0.3291], ["H", 0.1667, 0.1667, 0.3291], ["H", 0.3333, 0.5, 0.3291], ["H", 0.5, 0.8333, 0.3291], ["H", 0.6667, 0.6667, 0.3291], ["H", 0.6667, 0.1667, 0.3291], ["H", 0.8333, 0.5, 0.3291], ["H", 0.0, 0.8333, 0.3291], ["H", 1.0, 0.3333, 0.3291], ["Ga", 0.9949, 0.5004, 0.9997], ["Ga", 0.1732, 0.8328, 0.0016], ["Ga", 0.0104, 0.996, 0.0028], ["Ga", 0.1433, 0.3154, 0.9984], ["Ga", 0.3386, 0.664, 0.0036], ["Ga", 0.3379, 0.1683, 0.0023], ["Ga", 0.4999, 0.4961, 0.0005], ["Ga", 0.6796, 0.8415, 0.9992], ["Ga", 0.5037, 0.0023, 0.9992], ["Ga", 0.6689, 0.3293, 0.0006], ["Ga", 0.8347, 0.6655, 0.0065], ["Ga", 0.8499, 0.1733, 0.9988], ["N", 0.1699, 0.6633, 0.0123], ["N", 0.3386, 0.0017, 0.0138], ["N", 0.1727, 0.1702, 0.0138], ["N", 0.3259, 0.4899, 0.0106], ["N", 0.5063, 0.8347, 0.011], ["N", 0.5047, 0.3329, 0.0149], ["N", 0.6677, 0.67, 0.0121], ["N", 0.8416, 0.0023, 0.0138], ["N", 0.6761, 0.1648, 0.0118], ["N", 0.8288, 0.4976, 0.0146], ["N", 0.0037, 0.827, 0.0152], ["N", 0.001, 0.3422, 0.0149], ["Ga", 0.1657, 0.6654, 0.0537], ["Ga", 0.3345, 0.0007, 0.054], ["Ga", 0.168, 0.1683, 0.0541], ["Ga", 0.3313, 0.497, 0.0532], ["Ga", 0.5017, 0.8349, 0.0535], ["Ga", 0.5011, 0.3331, 0.0543], ["Ga", 0.6658, 0.6674, 0.054], ["Ga", 0.8342, 0.0011, 0.0537], ["Ga", 0.6689, 0.1668, 0.053], ["Ga", 0.8327, 0.4982, 0.0547], ["Ga", 0.0013, 0.8337, 0.0552], ["Ga", 0.0002, 0.3343, 0.0541], ["N", 0.0, 0.5, 0.0666], ["N", 0.1667, 0.8333, 0.0666], ["N", 0.0, 0.0, 0.0666], ["N", 0.1667, 0.3333, 0.0666], ["N", 0.3333, 0.6667, 0.0666], ["N", 0.3333, 0.1667, 0.0666], ["N", 0.5, 0.5, 0.0666], ["N", 0.6667, 0.8333, 0.0666], ["N", 0.5, 0.0, 0.0666], ["N", 0.6667, 0.3333, 0.0666], ["N", 0.8333, 0.6667, 0.0666], ["N", 0.8333, 0.1667, 0.0666], ["Ga", 0.0, 0.5, 0.1068], ["Ga", 0.1667, 0.8333, 0.1068], ["Ga", 0.0, 0.0, 0.1068], ["Ga", 0.1667, 0.3333, 0.1068], ["Ga", 0.3333, 0.6667, 0.1068], ["Ga", 0.3333, 0.1667, 0.1068], ["Ga", 0.5, 0.5, 0.1068], ["Ga", 0.6667, 0.8333, 0.1068], ["Ga", 0.5, 0.0, 0.1068], ["Ga", 0.6667, 0.3333, 0.1068], ["Ga", 0.8333, 0.6667, 0.1068], ["Ga", 0.8333, 0.1667, 0.1068], ["N", 0.1667, 0.6667, 0.1199], ["N", 0.3333, 1.0, 0.1199], ["N", 0.1667, 0.1667, 0.1199], ["N", 0.3333, 0.5, 0.1199], ["N", 0.5, 0.8333, 0.1199], ["N", 0.5, 0.3333, 0.1199], ["N", 0.6667, 0.6667, 0.1199], ["N", 0.8333, 1.0, 0.1199], ["N", 0.6667, 0.1667, 0.1199], ["N", 0.8333, 0.5, 0.1199], ["N", 0.0, 0.8333, 0.1199], ["N", 1.0, 0.3333, 0.1199], ["Ga", 0.1667, 0.6667, 0.1602], ["Ga", 0.3333, 1.0, 0.1602], ["Ga", 0.1667, 0.1667, 0.1602], ["Ga", 0.3333, 0.5, 0.1602], ["Ga", 0.5, 0.8333, 0.1602], ["Ga", 0.5, 0.3333, 0.1602], ["Ga", 0.6667, 0.6667, 0.1602], ["Ga", 0.8333, 1.0, 0.1602], ["Ga", 0.6667, 0.1667, 0.1602], ["Ga", 0.8333, 0.5, 0.1602], ["Ga", 0.0, 0.8333, 0.1602], ["Ga", 1.0, 0.3333, 0.1602], ["N", 0.0, 0.5, 0.1733], ["N", 0.1667, 0.8333, 0.1733], ["N", 0.0, 0.0, 0.1733], ["N", 0.1667, 0.3333, 0.1733], ["N", 0.3333, 0.6667, 0.1733], ["N", 0.3333, 0.1667, 0.1733], ["N", 0.5, 0.5, 0.1733], ["N", 0.6667, 0.8333, 0.1733], ["N", 0.5, 0.0, 0.1733], ["N", 0.6667, 0.3333, 0.1733], ["N", 0.8333, 0.6667, 0.1733], ["N", 0.8333, 0.1667, 0.1733], ["Ga", 0.0, 0.5, 0.2136], ["Ga", 0.1667, 0.8333, 0.2136], ["Ga", 0.0, 0.0, 0.2136], ["Ga", 0.1667, 0.3333, 0.2136], ["Ga", 0.3333, 0.6667, 0.2136], ["Ga", 0.3333, 0.1667, 0.2136], ["Ga", 0.5, 0.5, 0.2136], ["Ga", 0.6667, 0.8333, 0.2136], ["Ga", 0.5, 0.0, 0.2136], ["Ga", 0.6667, 0.3333, 0.2136], ["Ga", 0.8333, 0.6667, 0.2136], ["Ga", 0.8333, 0.1667, 0.2136], ["N", 0.1667, 0.6667, 0.2267], ["N", 0.3333, 1.0, 0.2267], ["N", 0.1667, 0.1667, 0.2267], ["N", 0.3333, 0.5, 0.2267], ["N", 0.5, 0.8333, 0.2267], ["N", 0.5, 0.3333, 0.2267], ["N", 0.6667, 0.6667, 0.2267], ["N", 0.8333, 1.0, 0.2267], ["N", 0.6667, 0.1667, 0.2267], ["N", 0.8333, 0.5, 0.2267], ["N", 0.0, 0.8333, 0.2267], ["N", 1.0, 0.3333, 0.2267], ["H", 0.3333, 1.0, 0.2477], ["H", 0.1667, 0.1667, 0.2477], ["H", 0.3333, 0.5, 0.2477], ["H", 0.5, 0.8333, 0.2477], ["H", 0.6667, 0.6667, 0.2477], ["H", 0.6667, 0.1667, 0.2477], ["H", 0.8333, 0.5, 0.2477], ["H", 0.0, 0.8333, 0.2477], ["H", 1.0, 0.3333, 0.2477], ["N", 0.8355, 0.9986, 0.828], ["Si", 0.2346, 0.7139, 0.7263], ["B", 0.5469, 0.1636, 0.8891], ["B", 0.0702, 0.8115, 0.6433], ["B", 0.0437, 0.6188, 0.7646], ["N", 0.8513, 0.0025, 0.6588], ["N", 0.9865, 0.6847, 0.6576], ["B", 0.7493, 0.014, 0.7351], ["N", 0.1408, 0.0177, 0.7438], ["B", 0.4672, 0.7564, 0.8174], ["O", 0.6914, 0.1207, 0.8264], ["N", 0.7032, 0.0867, 0.7539], ["Si", 0.1795, 0.6588, 0.6277], ["B", 0.3749, 0.5207, 0.8105], ["N", 0.5081, 0.4631, 0.963], ["N", 0.9688, 0.1083, 0.9187], ["Si", 0.0086, 0.0889, 0.8373], ["O", 0.5876, 0.6157, 0.8759], ["B", 0.5081, 0.5623, 0.9434], ["N", 0.3244, 0.4157, 0.7397], ["B", 0.5201, 0.3453, 0.9601], ["N", 0.2519, 0.456, 0.8689], ["B", 0.6359, 0.3602, 0.8506], ["N", 0.8598, 0.9721, 0.7458], ["B", 0.0649, 0.1194, 0.8957], ["N", 0.3869, 0.2026, 0.7319], ["N", 0.4949, 0.0404, 0.7869], ["N", 0.7382, 0.1695, 0.6599], ["N", 0.5361, 0.0289, 0.8804], ["O", 0.4157, 0.4205, 0.8131], ["Si", 0.7552, 0.5706, 0.7646], ["Si", 0.8209, 0.6644, 0.9185], ["Si", 0.6724, 0.5748, 0.7187], ["N", 0.9748, 0.2052, 0.9671], ["O", 0.287, 0.8831, 0.7251], ["O", 0.2012, 0.6202, 0.6581], ["N", 0.5479, 0.596, 0.6999], ["N", 0.188, 0.826, 0.6245], ["B", 0.7398, 0.8468, 0.8266], ["N", 0.2691, 0.0831, 0.616], ["B", 0.1858, 0.1242, 0.6872], ["N", 0.6118, 0.8575, 0.8207], ["N", 0.4022, 0.9667, 0.83], ["N", 0.3721, 0.7722, 0.7976], ["B", 0.2871, 0.6525, 0.781], ["N", 0.8531, 0.4373, 0.6656], ["O", 0.2401, 0.0401, 0.6912], ["B", 0.4197, 0.6227, 0.619], ["Si", 0.5448, 0.1205, 0.8191], ["N", 0.0454, 0.9955, 0.9653], ["Si", 0.1149, 0.2785, 0.6833], ["N", 0.3063, 0.5309, 0.7853], ["O", 0.4795, 0.28, 0.776], ["Si", 0.8908, 0.8755, 0.668], ["Si", 0.1301, 0.5082, 0.6826], ["B", 0.5301, 0.7995, 0.7143], ["N", 0.6379, 0.3137, 0.9587], ["O", 0.5008, 0.0178, 0.9613], ["N", 0.0164, 0.5425, 0.615], ["O", 0.7866, 0.0798, 0.708], ["O", 0.7655, 0.9105, 0.9595], ["B", 0.7306, 0.1852, 0.6293], ["N", 0.1167, 0.2759, 0.8271], ["N", 0.7843, 0.5986, 0.6167], ["Si", 0.0828, 0.8844, 0.948], ["O", 0.785, 0.5038, 0.9223], ["N", 0.9968, 0.3342, 0.6763], ["B", 0.3326, 0.6238, 0.8574], ["N", 0.2271, 0.2097, 0.9003], ["N", 0.1191, 0.171, 0.7105], ["B", 0.5988, 0.0633, 0.7682], ["O", 0.9276, 0.7485, 0.9437], ["Si", 0.375, 0.5341, 0.7132], ["Si", 0.2734, 0.0246, 0.7246], ["B", 0.1449, 0.2094, 0.8017], ["O", 0.168, 0.9624, 0.9207], ["B", 0.4042, 0.9143, 0.8028], ["B", 0.1849, 0.3652, 0.8479], ["Si", 0.936, 0.586, 0.687], ["Si", 0.9428, 0.0478, 0.951], ["N", 0.3767, 0.6928, 0.7184], ["N", 0.1672, 0.1835, 0.6623], ["B", 0.7228, 0.5938, 0.8229], ["N", 0.5612, 0.2786, 0.8263], ["N", 0.4039, 0.6221, 0.8318], ["Si", 0.2829, 0.0847, 0.9012], ["Si", 0.7316, 0.0237, 0.6778], ["B", 0.3074, 0.974, 0.6195], ["Si", 0.8146, 0.4007, 0.9412], ["Si", 0.5005, 0.146, 0.9466], ["Si", 0.2651, 0.3867, 0.9023], ["O", 0.7511, 0.8405, 0.612], ["B", 0.5805, 0.96, 0.8971], ["O", 0.9416, 0.8918, 0.6996], ["N", 0.1819, 0.6515, 0.7604], ["N", 0.6795, 0.5315, 0.7963], ["O", 0.6166, 0.2867, 0.8751], ["N", 0.7379, 0.6947, 0.7456], ["Si", 0.8861, 0.5409, 0.6356], ["N", 0.0845, 0.6019, 0.7054], ["Si", 0.1303, 0.0799, 0.6328], ["N", 0.6576, 0.6623, 0.9256], ["N", 0.7269, 0.7257, 0.6624], ["N", 0.6297, 0.8512, 0.7355], ["N", 0.7627, 0.097, 0.6122], ["N", 0.024, 0.0695, 0.8698], ["Si", 0.6401, 0.8038, 0.9372], ["O", 0.8144, 0.5962, 0.7033], ["N", 0.4596, 0.1548, 0.9134], ["B", 0.7114, 0.0093, 0.8242], ["N", 0.5205, 0.5885, 0.6175], ["Si", 0.8472, 0.0158, 0.6241], ["Si", 0.9971, 0.9973, 0.7269], ["N", 0.6142, 0.8918, 0.9136], ["O", 0.3984, 0.2028, 0.9632], ["O", 0.5094, 0.6881, 0.9574], ["N", 0.4249, 0.5077, 0.9162], ["Si", 0.9766, 0.2641, 0.9302], ["O", 0.1394, 0.3822, 0.9217], ["O", 0.2876, 0.9918, 0.875], ["O", 0.4348, 0.9919, 0.6134], ["O", 0.1782, 0.839, 0.9648], ["Si", 0.7502, 0.6624, 0.8655], ["N", 0.197, 0.2665, 0.775], ["Si", 0.5302, 0.3772, 0.8027], ["B", 0.5525, 0.594, 0.9023], ["N", 0.03, 0.913, 0.6461], ["N", 0.7109, 0.509, 0.8473], ["B", 0.7415, 0.8285, 0.7443], ["N", 0.5939, 0.8402, 0.6851], ["N", 0.84, 0.2837, 0.9254], ["O", 0.0922, 0.0733, 0.8098], ["N", 0.3303, 0.741, 0.8672], ["Si", 0.238, 0.2169, 0.7424], ["B", 0.2737, 0.4137, 0.7668], ["B", 0.5064, 0.3081, 0.7481], ["N", 0.2428, 0.4487, 0.69], ["N", 0.6302, 0.4369, 0.741], ["N", 0.3201, 0.6525, 0.6127], ["N", 0.0141, 0.0922, 0.6109], ["B", 0.8565, 0.3068, 0.6683], ["O", 0.719, 0.2941, 0.617], ["N", 0.7614, 0.7325, 0.8325], ["Si", 0.3696, 0.9071, 0.8635], ["Si", 0.6958, 0.6781, 0.6288], ["B", 0.6172, 0.7228, 0.6811], ["N", 0.8722, 0.7334, 0.8883], ["N", 0.9175, 0.5924, 0.7665], ["O", 0.9312, 0.4859, 0.9648]]}, "structure_after_r2scan": {"lattice_angstrom": [[9.567, 5.524, 0.0], [-9.567, 5.524, 0.0], [0.0, 0.0, 48.642]], "sites_fractional": [["Ga", 0.9972, 0.5005, 0.5778], ["Ga", 0.1616, 0.8315, 0.5774], ["Ga", 0.0016, 0.0081, 0.5762], ["Ga", 0.1581, 0.3241, 0.572], ["Ga", 0.3305, 0.6672, 0.5736], ["Ga", 0.3288, 0.1598, 0.5795], ["Ga", 0.5013, 0.5048, 0.5789], ["Ga", 0.6741, 0.8347, 0.5746], ["Ga", 0.4937, 0.9988, 0.5777], ["Ga", 0.6715, 0.3269, 0.5805], ["Ga", 0.8266, 0.6544, 0.5785], ["Ga", 0.8206, 0.1592, 0.5757], ["N", 0.164, 0.6677, 0.5628], ["N", 0.3267, 0.9957, 0.5628], ["N", 0.1724, 0.1674, 0.562], ["N", 0.33, 0.4948, 0.5639], ["N", 0.5035, 0.8346, 0.5644], ["N", 0.501, 0.3331, 0.5685], ["N", 0.6657, 0.6635, 0.5632], ["N", 0.8343, 0.001, 0.5614], ["N", 0.6565, 0.1623, 0.5626], ["N", 0.8297, 0.4932, 0.5636], ["N", 0.9939, 0.8312, 0.5661], ["N", 0.9938, 0.3305, 0.5644], ["Ga", 0.1655, 0.6673, 0.523], ["Ga", 0.3324, 0.9995, 0.5235], ["Ga", 0.1682, 0.1658, 0.5224], ["Ga", 0.3343, 0.4995, 0.523], ["Ga", 0.5017, 0.8355, 0.5235], ["Ga", 0.5007, 0.3328, 0.5254], ["Ga", 0.6671, 0.666, 0.5234], ["Ga", 0.8337, 0.0004, 0.5224], ["Ga", 0.6645, 0.1665, 0.5234], ["Ga", 0.832, 0.4985, 0.5239], ["Ga", 0.999, 0.8326, 0.5244], ["Ga", 0.9979, 0.3333, 0.5233], ["N", 0.0, 0.5, 0.5103], ["N", 0.1667, 0.8333, 0.5103], ["N", 0.0, 0.0, 0.5103], ["N", 0.1667, 0.3333, 0.5103], ["N", 0.3333, 0.6667, 0.5103], ["N", 0.3333, 0.1667, 0.5103], ["N", 0.5, 0.5, 0.5103], ["N", 0.6667, 0.8333, 0.5103], ["N", 0.5, 0.0, 0.5103], ["N", 0.6667, 0.3333, 0.5103], ["N", 0.8333, 0.6667, 0.5103], ["N", 0.8333, 0.1667, 0.5103], ["Ga", 0.0, 0.5, 0.47], ["Ga", 0.1667, 0.8333, 0.47], ["Ga", 0.0, 0.0, 0.47], ["Ga", 0.1667, 0.3333, 0.47], ["Ga", 0.3333, 0.6667, 0.47], ["Ga", 0.3333, 0.1667, 0.47], ["Ga", 0.5, 0.5, 0.47], ["Ga", 0.6667, 0.8333, 0.47], ["Ga", 0.5, 0.0, 0.47], ["Ga", 0.6667, 0.3333, 0.47], ["Ga", 0.8333, 0.6667, 0.47], ["Ga", 0.8333, 0.1667, 0.47], ["N", 0.1667, 0.6667, 0.4569], ["N", 0.3333, 1.0, 0.4569], ["N", 0.1667, 0.1667, 0.4569], ["N", 0.3333, 0.5, 0.4569], ["N", 0.5, 0.8333, 0.4569], ["N", 0.5, 0.3333, 0.4569], ["N", 0.6667, 0.6667, 0.4569], ["N", 0.8333, 1.0, 0.4569], ["N", 0.6667, 0.1667, 0.4569], ["N", 0.8333, 0.5, 0.4569], ["N", 0.0, 0.8333, 0.4569], ["N", 1.0, 0.3333, 0.4569], ["Ga", 0.1667, 0.6667, 0.4166], ["Ga", 0.3333, 1.0, 0.4166], ["Ga", 0.1667, 0.1667, 0.4166], ["Ga", 0.3333, 0.5, 0.4166], ["Ga", 0.5, 0.8333, 0.4166], ["Ga", 0.5, 0.3333, 0.4166], ["Ga", 0.6667, 0.6667, 0.4166], ["Ga", 0.8333, 1.0, 0.4166], ["Ga", 0.6667, 0.1667, 0.4166], ["Ga", 0.8333, 0.5, 0.4166], ["Ga", 0.0, 0.8333, 0.4166], ["Ga", 1.0, 0.3333, 0.4166], ["N", 0.0, 0.5, 0.4035], ["N", 0.1667, 0.8333, 0.4035], ["N", 0.0, 0.0, 0.4035], ["N", 0.1667, 0.3333, 0.4035], ["N", 0.3333, 0.6667, 0.4035], ["N", 0.3333, 0.1667, 0.4035], ["N", 0.5, 0.5, 0.4035], ["N", 0.6667, 0.8333, 0.4035], ["N", 0.5, 0.0, 0.4035], ["N", 0.6667, 0.3333, 0.4035], ["N", 0.8333, 0.6667, 0.4035], ["N", 0.8333, 0.1667, 0.4035], ["Ga", 0.0, 0.5, 0.3632], ["Ga", 0.1667, 0.8333, 0.3632], ["Ga", 0.0, 0.0, 0.3632], ["Ga", 0.1667, 0.3333, 0.3632], ["Ga", 0.3333, 0.6667, 0.3632], ["Ga", 0.3333, 0.1667, 0.3632], ["Ga", 0.5, 0.5, 0.3632], ["Ga", 0.6667, 0.8333, 0.3632], ["Ga", 0.5, 0.0, 0.3632], ["Ga", 0.6667, 0.3333, 0.3632], ["Ga", 0.8333, 0.6667, 0.3632], ["Ga", 0.8333, 0.1667, 0.3632], ["N", 0.1667, 0.6667, 0.3501], ["N", 0.3333, 1.0, 0.3501], ["N", 0.1667, 0.1667, 0.3501], ["N", 0.3333, 0.5, 0.3501], ["N", 0.5, 0.8333, 0.3501], ["N", 0.5, 0.3333, 0.3501], ["N", 0.6667, 0.6667, 0.3501], ["N", 0.8333, 1.0, 0.3501], ["N", 0.6667, 0.1667, 0.3501], ["N", 0.8333, 0.5, 0.3501], ["N", 0.0, 0.8333, 0.3501], ["N", 1.0, 0.3333, 0.3501], ["H", 0.3333, 1.0, 0.3291], ["H", 0.1667, 0.1667, 0.3291], ["H", 0.3333, 0.5, 0.3291], ["H", 0.5, 0.8333, 0.3291], ["H", 0.6667, 0.6667, 0.3291], ["H", 0.6667, 0.1667, 0.3291], ["H", 0.8333, 0.5, 0.3291], ["H", 0.0, 0.8333, 0.3291], ["H", 1.0, 0.3333, 0.3291], ["Ga", 0.9922, 0.5, 0.9972], ["Ga", 0.1693, 0.8321, 0.0014], ["Ga", 0.003, 0.9992, 0.0009], ["Ga", 0.1623, 0.3334, 0.003], ["Ga", 0.3505, 0.675, 0.9974], ["Ga", 0.334, 0.1653, 0.0035], ["Ga", 0.5, 0.4983, 0.9999], ["Ga", 0.6754, 0.8442, 0.9997], ["Ga", 0.5025, 0.0031, 0.0006], ["Ga", 0.6675, 0.331, 0.9999], ["Ga", 0.8385, 0.6721, 0.9998], ["Ga", 0.8433, 0.1724, 0.9976], ["N", 0.172, 0.6625, 0.0103], ["N", 0.3345, 0.9994, 0.0145], ["N", 0.1688, 0.1698, 0.0135], ["N", 0.3342, 0.5015, 0.0122], ["N", 0.5078, 0.8405, 0.0135], ["N", 0.5026, 0.3332, 0.0148], ["N", 0.6691, 0.671, 0.0107], ["N", 0.8391, 0.0048, 0.014], ["N", 0.6738, 0.1688, 0.0124], ["N", 0.8294, 0.5037, 0.0132], ["N", 0.0009, 0.8312, 0.0145], ["N", 0.0014, 0.3419, 0.0134], ["Ga", 0.1673, 0.6647, 0.052], ["Ga", 0.3337, 0.9994, 0.0542], ["Ga", 0.1666, 0.1667, 0.0542], ["Ga", 0.3337, 0.501, 0.0532], ["Ga", 0.501, 0.8344, 0.0534], ["Ga", 0.5015, 0.3339, 0.0541], ["Ga", 0.6678, 0.6678, 0.0527], ["Ga", 0.8337, 0.001, 0.0534], ["Ga", 0.6682, 0.167, 0.0528], ["Ga", 0.8327, 0.5006, 0.0533], ["Ga", 0.9996, 0.8326, 0.054], ["Ga", 0.9988, 0.3344, 0.0535], ["N", 0.0, 0.5, 0.0666], ["N", 0.1667, 0.8333, 0.0666], ["N", 0.0, 0.0, 0.0666], ["N", 0.1667, 0.3333, 0.0666], ["N", 0.3333, 0.6667, 0.0666], ["N", 0.3333, 0.1667, 0.0666], ["N", 0.5, 0.5, 0.0666], ["N", 0.6667, 0.8333, 0.0666], ["N", 0.5, 0.0, 0.0666], ["N", 0.6667, 0.3333, 0.0666], ["N", 0.8333, 0.6667, 0.0666], ["N", 0.8333, 0.1667, 0.0666], ["Ga", 0.0, 0.5, 0.1068], ["Ga", 0.1667, 0.8333, 0.1068], ["Ga", 0.0, 0.0, 0.1068], ["Ga", 0.1667, 0.3333, 0.1068], ["Ga", 0.3333, 0.6667, 0.1068], ["Ga", 0.3333, 0.1667, 0.1068], ["Ga", 0.5, 0.5, 0.1068], ["Ga", 0.6667, 0.8333, 0.1068], ["Ga", 0.5, 0.0, 0.1068], ["Ga", 0.6667, 0.3333, 0.1068], ["Ga", 0.8333, 0.6667, 0.1068], ["Ga", 0.8333, 0.1667, 0.1068], ["N", 0.1667, 0.6667, 0.1199], ["N", 0.3333, 1.0, 0.1199], ["N", 0.1667, 0.1667, 0.1199], ["N", 0.3333, 0.5, 0.1199], ["N", 0.5, 0.8333, 0.1199], ["N", 0.5, 0.3333, 0.1199], ["N", 0.6667, 0.6667, 0.1199], ["N", 0.8333, 1.0, 0.1199], ["N", 0.6667, 0.1667, 0.1199], ["N", 0.8333, 0.5, 0.1199], ["N", 0.0, 0.8333, 0.1199], ["N", 1.0, 0.3333, 0.1199], ["Ga", 0.1667, 0.6667, 0.1602], ["Ga", 0.3333, 1.0, 0.1602], ["Ga", 0.1667, 0.1667, 0.1602], ["Ga", 0.3333, 0.5, 0.1602], ["Ga", 0.5, 0.8333, 0.1602], ["Ga", 0.5, 0.3333, 0.1602], ["Ga", 0.6667, 0.6667, 0.1602], ["Ga", 0.8333, 1.0, 0.1602], ["Ga", 0.6667, 0.1667, 0.1602], ["Ga", 0.8333, 0.5, 0.1602], ["Ga", 0.0, 0.8333, 0.1602], ["Ga", 1.0, 0.3333, 0.1602], ["N", 0.0, 0.5, 0.1733], ["N", 0.1667, 0.8333, 0.1733], ["N", 0.0, 0.0, 0.1733], ["N", 0.1667, 0.3333, 0.1733], ["N", 0.3333, 0.6667, 0.1733], ["N", 0.3333, 0.1667, 0.1733], ["N", 0.5, 0.5, 0.1733], ["N", 0.6667, 0.8333, 0.1733], ["N", 0.5, 0.0, 0.1733], ["N", 0.6667, 0.3333, 0.1733], ["N", 0.8333, 0.6667, 0.1733], ["N", 0.8333, 0.1667, 0.1733], ["Ga", 0.0, 0.5, 0.2136], ["Ga", 0.1667, 0.8333, 0.2136], ["Ga", 0.0, 0.0, 0.2136], ["Ga", 0.1667, 0.3333, 0.2136], ["Ga", 0.3333, 0.6667, 0.2136], ["Ga", 0.3333, 0.1667, 0.2136], ["Ga", 0.5, 0.5, 0.2136], ["Ga", 0.6667, 0.8333, 0.2136], ["Ga", 0.5, 0.0, 0.2136], ["Ga", 0.6667, 0.3333, 0.2136], ["Ga", 0.8333, 0.6667, 0.2136], ["Ga", 0.8333, 0.1667, 0.2136], ["N", 0.1667, 0.6667, 0.2267], ["N", 0.3333, 1.0, 0.2267], ["N", 0.1667, 0.1667, 0.2267], ["N", 0.3333, 0.5, 0.2267], ["N", 0.5, 0.8333, 0.2267], ["N", 0.5, 0.3333, 0.2267], ["N", 0.6667, 0.6667, 0.2267], ["N", 0.8333, 1.0, 0.2267], ["N", 0.6667, 0.1667, 0.2267], ["N", 0.8333, 0.5, 0.2267], ["N", 0.0, 0.8333, 0.2267], ["N", 1.0, 0.3333, 0.2267], ["H", 0.3333, 1.0, 0.2477], ["H", 0.1667, 0.1667, 0.2477], ["H", 0.3333, 0.5, 0.2477], ["H", 0.5, 0.8333, 0.2477], ["H", 0.6667, 0.6667, 0.2477], ["H", 0.6667, 0.1667, 0.2477], ["H", 0.8333, 0.5, 0.2477], ["H", 0.0, 0.8333, 0.2477], ["H", 1.0, 0.3333, 0.2477], ["N", 0.8184, 0.0047, 0.8266], ["Si", 0.2292, 0.7249, 0.7263], ["B", 0.5192, 0.1597, 0.8903], ["B", 0.0647, 0.8164, 0.6427], ["B", 0.0341, 0.6295, 0.7652], ["N", 0.8489, 0.0096, 0.6589], ["N", 0.9838, 0.6894, 0.6568], ["B", 0.7435, 0.0272, 0.7353], ["N", 0.1374, 0.0281, 0.7432], ["B", 0.4543, 0.7683, 0.8156], ["O", 0.6784, 0.1317, 0.826], ["N", 0.6993, 0.1028, 0.7536], ["Si", 0.1748, 0.6631, 0.6281], ["B", 0.3569, 0.5264, 0.8105], ["N", 0.4757, 0.435, 0.9634], ["N", 0.9207, 0.0828, 0.9157], ["Si", 0.9911, 0.0869, 0.8349], ["O", 0.5492, 0.6243, 0.8782], ["B", 0.4723, 0.5057, 0.9396], ["N", 0.3167, 0.4253, 0.7398], ["B", 0.4921, 0.3184, 0.9612], ["N", 0.2105, 0.4057, 0.8706], ["B", 0.6077, 0.3643, 0.8528], ["N", 0.8552, 0.9857, 0.7452], ["B", 0.0249, 0.0929, 0.8944], ["N", 0.3852, 0.2143, 0.7326], ["N", 0.4866, 0.0535, 0.786], ["N", 0.7368, 0.1768, 0.6592], ["N", 0.5143, 0.0286, 0.8809], ["O", 0.4002, 0.4298, 0.814], ["Si", 0.7472, 0.5854, 0.7668], ["Si", 0.7722, 0.6527, 0.9235], ["Si", 0.6694, 0.5856, 0.7197], ["N", 0.9106, 0.176, 0.9627], ["O", 0.2845, 0.8947, 0.7246], ["O", 0.2032, 0.6325, 0.6585], ["N", 0.5447, 0.6054, 0.7002], ["N", 0.1826, 0.83, 0.6229], ["B", 0.719, 0.8553, 0.8281], ["N", 0.2682, 0.0888, 0.6162], ["B", 0.1836, 0.1353, 0.6872], ["N", 0.5946, 0.8675, 0.8208], ["N", 0.388, 0.979, 0.8288], ["N", 0.3609, 0.7838, 0.7962], ["B", 0.274, 0.6609, 0.7805], ["N", 0.8467, 0.4433, 0.6658], ["O", 0.2404, 0.0541, 0.6911], ["B", 0.4156, 0.6263, 0.6196], ["Si", 0.5328, 0.133, 0.8185], ["N", 0.0084, 0.9858, 0.9631], ["Si", 0.1122, 0.2889, 0.6833], ["N", 0.2912, 0.5377, 0.7853], ["O", 0.4714, 0.2964, 0.777], ["Si", 0.8884, 0.8829, 0.6685], ["Si", 0.1288, 0.5193, 0.683], ["B", 0.5248, 0.8106, 0.7143], ["N", 0.6124, 0.2933, 0.9593], ["O", 0.4812, 0.0008, 0.963], ["N", 0.0129, 0.5455, 0.6151], ["O", 0.7794, 0.0908, 0.7076], ["O", 0.7206, 0.8874, 0.96], ["B", 0.7303, 0.1918, 0.6292], ["N", 0.0898, 0.2681, 0.8246], ["N", 0.7802, 0.6026, 0.6166], ["Si", 0.0456, 0.8688, 0.9483], ["O", 0.7401, 0.4936, 0.9258], ["N", 0.9946, 0.3449, 0.6759], ["B", 0.334, 0.6714, 0.8525], ["N", 0.1836, 0.1762, 0.9034], ["N", 0.114, 0.1804, 0.7099], ["B", 0.5921, 0.0752, 0.7676], ["O", 0.8813, 0.7254, 0.9508], ["Si", 0.3712, 0.5445, 0.7136], ["Si", 0.2728, 0.0377, 0.7249], ["B", 0.1257, 0.2065, 0.8], ["O", 0.1251, 0.9256, 0.9196], ["B", 0.3934, 0.9267, 0.8015], ["B", 0.1541, 0.3413, 0.8476], ["Si", 0.9303, 0.5936, 0.6872], ["Si", 0.8947, 0.0266, 0.9486], ["N", 0.3713, 0.7036, 0.7179], ["N", 0.1658, 0.1947, 0.6619], ["B", 0.7028, 0.6036, 0.826], ["N", 0.5464, 0.2887, 0.8272], ["N", 0.3901, 0.6336, 0.8312], ["Si", 0.2458, 0.0618, 0.9028], ["Si", 0.7264, 0.0293, 0.6778], ["B", 0.3058, 0.9798, 0.6194], ["Si", 0.7834, 0.3868, 0.9399], ["Si", 0.4755, 0.1238, 0.9473], ["Si", 0.2184, 0.3494, 0.9022], ["O", 0.7505, 0.8463, 0.6118], ["B", 0.5373, 0.9447, 0.8984], ["O", 0.9374, 0.9005, 0.7], ["N", 0.1713, 0.6602, 0.7597], ["N", 0.6695, 0.5469, 0.7986], ["O", 0.5777, 0.2839, 0.8771], ["N", 0.7337, 0.7083, 0.746], ["Si", 0.8813, 0.543, 0.6359], ["N", 0.0796, 0.6122, 0.7049], ["Si", 0.1302, 0.0882, 0.6335], ["N", 0.5987, 0.6424, 0.93], ["N", 0.7237, 0.7334, 0.6624], ["N", 0.6237, 0.863, 0.7354], ["N", 0.7607, 0.1018, 0.612], ["N", 0.0028, 0.0561, 0.8674], ["Si", 0.5727, 0.7827, 0.9415], ["O", 0.8093, 0.6062, 0.7029], ["N", 0.4256, 0.1353, 0.9151], ["B", 0.6966, 0.0193, 0.8232], ["N", 0.5182, 0.5943, 0.6172], ["Si", 0.8462, 0.0226, 0.6245], ["Si", 0.9932, 0.0086, 0.7271], ["N", 0.554, 0.866, 0.9158], ["O", 0.3725, 0.1784, 0.9647], ["O", 0.4518, 0.7002, 0.9648], ["N", 0.3834, 0.471, 0.9161], ["Si", 0.9307, 0.2416, 0.9277], ["O", 0.0984, 0.3552, 0.922], ["O", 0.2608, 0.991, 0.8744], ["O", 0.4329, 0.9961, 0.6134], ["O", 0.1477, 0.8323, 0.9652], ["Si", 0.7137, 0.6659, 0.869], ["N", 0.1868, 0.2724, 0.7743], ["Si", 0.5185, 0.3906, 0.804], ["B", 0.5045, 0.584, 0.9032], ["N", 0.0284, 0.9201, 0.6463], ["N", 0.6803, 0.5144, 0.8509], ["B", 0.7366, 0.8417, 0.7443], ["N", 0.5905, 0.848, 0.6848], ["N", 0.8052, 0.2779, 0.9207], ["O", 0.0736, 0.0682, 0.8075], ["N", 0.3082, 0.7565, 0.8666], ["Si", 0.2348, 0.2282, 0.7427], ["B", 0.262, 0.421, 0.7668], ["B", 0.5025, 0.3214, 0.7492], ["N", 0.2411, 0.4587, 0.6895], ["N", 0.6262, 0.4508, 0.7425], ["N", 0.3153, 0.6548, 0.6129], ["N", 0.0134, 0.0974, 0.6107], ["B", 0.8534, 0.3147, 0.6684], ["O", 0.721, 0.3023, 0.6166], ["N", 0.737, 0.7403, 0.8363], ["Si", 0.3528, 0.9235, 0.862], ["Si", 0.6938, 0.684, 0.6293], ["B", 0.6134, 0.73, 0.6814], ["N", 0.8239, 0.7334, 0.8946], ["N", 0.909, 0.606, 0.7679], ["O", 0.9033, 0.4638, 0.9639]]}, "definitions": "The barrier for holes is the channel's valence edge less the insulator's, and that for electrons is the insulator's conduction edge less the channel's. By our own rule, the glass's valence edge passes over one filled level for every 20 anions, which in oxides usually puts it 0.2 to 0.7 eV under the highest, and with nitrogen can put it further. Its conduction edge passes over up to as many empty levels that are spread over fewer than ten atoms.", "run_times": ["r²SCAN and HSE06 on the channel's crystal (4 atoms): 11 s on 16 vCPUs (Intel Xeon).", "melt, quench and vibrations of the glass with PET-MAD, 6 runs (138 atoms): 3,521 to 3,657 s each on 4 vCPUs (AMD EPYC).", "r²SCAN relaxation of the glass in the DFT code, with no result, 2 runs: 239 to 408 s each on 16 vCPUs (AMD EPYC, Intel Xeon).", "r²SCAN relaxation of the glass in the DFT code, 4 runs (138 atoms): 131 to 384 s each on 16 vCPUs (AMD EPYC, Intel Xeon).", "levels of the glass in the DFT code, once with HSE06 and twice with dielectric-dependent PBE0, 4 runs (138 atoms): 196 to 480 s each on 16 vCPUs (AMD EPYC, Intel Xeon).", "melt and quench of the insulator on the channel with PET-MAD, 10 runs (317 atoms): 929 to 4,450 s each on 16 vCPUs (AMD EPYC, Intel Xeon).", "r²SCAN relaxation of the stack in the DFT code, 10 runs (407 atoms): 324 to 1,122 s each on 16 vCPUs (AMD EPYC, Intel Xeon)."]}